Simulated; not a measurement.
{"material": "amorphous Si₅₉Zn₂₃Y₁₁Na₇ oxide", "nominal_atomic_percent": {"Na": 2.68, "O": 61.69, "Si": 22.61, "Y": 4.21, "Zn": 8.81}, "how_its_cells_were_made": "The learned potential PET-MAD-S 1.6 cooled 6 melts of about 100 atoms (starting temperature 3800 to 4400 K) at 85 to 97 K/ps, with its pressure corrected to DFT's, to 45% of their starting temperature, and then to 300 K in a few ps. VASP, in r²SCAN+rVV10 without spin, then relaxed each glass's atoms and volume at 0 K. Springs kept the hot anions from pairing. So fast a quench leaves more disorder than a real glass has, and the composition may really crystallise or unmix.", "cell": "Number 5 of 6. One cell's values scatter about the glass's.", "atoms_in_the_cell": {"Na": 2, "O": 62, "Si": 23, "Y": 4, "Zn": 9}, "structure": {"method": "A learned potential's quench, last relaxed in r²SCAN+rVV10 by our DFT code.", "cubic_cell_side_angstrom": 11.09, "positions_angstrom": {"Na": [[8.35, 5.88, 1.36], [1.07, 1.3, 1.9]], "O": [[6.72, 9.79, 9.42], [8.89, 4.4, 9.42], [6.05, 7.85, 4.41], [3.99, 5.49, 1.02], [0.75, 0.08, 9.32], [8.54, 7.66, 5.56], [8.57, 8.14, 0.48], [4.85, 10.33, 0.66], [10.33, 3.43, 7.48], [2.47, 10.86, 4.33], [9.99, 6.06, 3.99], [3.8, 1.33, 9.26], [6.97, 1.26, 9.42], [8.83, 5.31, 6.31], [4.22, 9.29, 3.2], [9.68, 7.28, 8.66], [9.78, 9.44, 4.0], [0.66, 6.69, 6.95], [0.95, 1.05, 6.05], [10.34, 2.16, 9.86], [3.58, 0.77, 6.62], [9.25, 10.86, 9.46], [7.39, 5.7, 4.03], [5.09, 3.66, 2.4], [5.12, 2.66, 11.06], [6.76, 9.62, 2.52], [1.66, 4.75, 5.25], [2.46, 7.55, 0.9], [7.73, 3.2, 7.28], [7.73, 10.79, 0.47], [0.59, 2.81, 3.57], [7.05, 4.19, 0.48], [0.0, 8.49, 1.18], [2.83, 9.86, 10.14], [10.55, 0.22, 0.64], [0.41, 4.5, 9.64], [2.87, 2.41, 4.8], [3.03, 1.08, 0.64], [2.6, 4.3, 2.88], [4.89, 9.03, 7.58], [8.06, 0.7, 4.11], [3.16, 8.54, 5.45], [4.65, 5.85, 3.63], [2.16, 10.06, 1.52], [4.68, 7.46, 10.45], [6.23, 3.2, 5.04], [2.58, 3.32, 10.6], [6.66, 1.0, 6.51], [9.21, 2.98, 5.08], [2.58, 5.9, 9.97], [6.49, 5.77, 8.67], [5.91, 10.4, 4.89], [5.31, 2.95, 7.66], [6.88, 2.0, 1.98], [3.48, 6.97, 7.49], [10.53, 8.95, 6.64], [2.51, 4.05, 8.08], [6.36, 6.93, 1.91], [1.71, 8.4, 3.33], [2.31, 9.54, 7.63], [0.58, 8.55, 9.11], [8.28, 10.13, 6.15]], "Si": [[7.68, 10.99, 9.94], [6.08, 3.19, 1.23], [10.26, 3.6, 9.13], [9.35, 9.08, 5.49], [2.85, 9.31, 4.08], [2.02, 4.44, 9.58], [8.68, 6.2, 4.89], [7.3, 0.03, 5.34], [1.51, 8.56, 1.71], [3.46, 8.53, 7.02], [6.11, 6.56, 3.44], [4.04, 4.87, 2.5], [1.9, 3.55, 4.14], [6.37, 2.65, 6.5], [2.44, 0.95, 5.48], [5.75, 9.28, 3.74], [3.28, 10.55, 0.46], [3.64, 2.11, 10.64], [1.62, 9.85, 9.05], [10.5, 0.56, 10.16], [3.46, 6.64, 0.03], [9.07, 3.7, 6.5], [10.92, 7.83, 7.75]], "Y": [[5.31, 0.03, 8.17], [9.29, 9.8, 1.88], [6.4, 8.57, 0.39], [6.77, 3.64, 9.41]], "Zn": [[6.27, 0.25, 1.64], [2.37, 5.57, 6.88], [0.37, 6.14, 5.08], [5.21, 7.14, 8.52], [8.29, 6.09, 8.33], [10.1, 8.1, 10.48], [7.47, 2.48, 3.82], [3.41, 2.43, 7.6], [10.78, 1.92, 5.04]]}}, "density": {"method": "The volume that VASP's r²SCAN+rVV10 gave after the learned potential's quench.", "known_error": "It was 4% from the measured density (root mean square) in 45 oxide glasses and dense films.", "g_per_cm3": 3.2}, "thermal_conductivity": {"method": "Calculated by the harmonic theory of Allen and Feldman, in r²SCAN+rVV10 without spin, by our plane-wave PAW DFT code. That relaxed the cell's atoms again at its volume, to 0.003 eV/Å, and found its force constants by perturbation theory, at 500 eV and Γ. They were interpolated to 4×4×4 wavevectors, with the long-ranged forces of the Born charges. A mode's diffusivity sums its couplings to the others by the heat flux, and we gave that sum's delta function a Gaussian's standard deviation of 1.3 meV, which is four spacings of the lower half of the modes. The modes have Bose–Einstein statistics, and the structure is frozen at every temperature. Anharmonicity, the long free paths of sound waves, any electrons' heat and a film's interfaces are left out.", "known_error": "It usually reads low, and it failed its check on films. For about 55 bulk oxide glasses at room temperature, it gave a median 0.8 of the measured value, and 0.65 to 1.1 for eight in ten. About a quarter of those were measured as diffusivities, which we multiplied by our own heat capacities. For 19 oxide and nitride films the median was 0.8 too, but that range was 0.5 to 1.6, and it predicted the changes between one laboratory's films no better than assuming none. In–Zn and In–Ga–Zn oxides read 0.45 to 0.75, and no oxide of Hf or Zr could be checked. Other temperatures are nearly unchecked, and the cold values can be much lower still, as Si₃N₄'s was at 100 K.", "at_300_k_w_per_m_k": 0.729, "along_x_y_and_z_at_300_k_w_per_m_k": [0.72, 0.788, 0.68], "by_temperature_w_per_m_k": {"100 K": 0.4, "150 K": 0.532, "200 K": 0.62, "250 K": 0.682, "300 K": 0.729, "400 K": 0.794, "500 K": 0.835, "600 K": 0.862}}, "dielectric_response": {"method": "Perturbation theory in r²SCAN+rVV10 by our DFT code, on a shifted 2×2×2 mesh, with the ions' part from the harmonic modes at Γ. One soft mode can dominate that part in a cell.", "known_error": "These weren't themselves checked against measurements. In 356 oxide cells both constants were a median 2% above those of a method in VASP, whose static constant erred by about 25% against measured oxides. That one was 1.6 to 1.8 times too high for five of nine films with much La or Zr, and only 0.4 to 0.6 of the four highest measured constants, those of Nb₂O₅, SrTa₂O₆, LaLuO₃ and a bismuth borate.", "electronic_dielectric_constant": 2.62, "static_dielectric_constant": 6.73, "mean_born_charges_e": {"Na": 1.13, "O": -1.73, "Si": 3.18, "Y": 3.56, "Zn": 1.96}}, "run_times": ["r²SCAN+rVV10 relaxation, perturbation theory with a field and Allen–Feldman sums in our DFT code (100 atoms): 459 s on 16 vCPUs (AMD EPYC)."]}